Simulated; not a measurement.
{"formula": "MgMnCrS4", "space_group": "C2/c", "property": "electric field gradients and quadrupole couplings", "method": {"name": "r²SCAN", "program": "dft", "known_error": "In our tests on 74 crystals, none a known magnet or with a U, 83 quadrupole couplings lay typically 10% from the measured ones, but small ones can be far off, and in four salts with nearly degenerate d orbitals Fe's Mössbauer splittings were mostly 1.6 to 3 times too large."}, "notes": ["The gradients are for atoms at rest. Vzz is the tensor's principal value of largest size. A coupling is the size of eQVzz/h, for the isotope's tabulated quadrupole moment Q (Stone, IAEA, INDC(NDS)-0833, 2021). A site's number counts its element's sites in the structure's order.", "The gradients are those of the magnetic state, whose order, uneven filling of the orbitals or slight distortion can give a site a gradient or an asymmetry that the structure's symmetry forbids. Where it makes a site's atoms differ, the largest is given. An NQR line leaves out the hyperfine field of that order, which would split it.", "The remaining notes are on the crystal's structure and ground state.", "r²SCAN can choose the wrong magnetic order, or give one to a crystal that really has none."], "caution": "Some of these results are doubtful; see the notes after them.", "values": {"sites": {"Mg": {"Vzz_1e21_V_per_m2": 0.28, "asymmetry": 0.66, "isotope": "25Mg", "quadrupole_coupling_size_MHz": 1.34, "highest_NQR_line_MHz": 0.375}, "Mn": {"Vzz_1e21_V_per_m2": -1.52, "asymmetry": 0.32, "Vzz_axis": "towards a neighbouring S", "isotope": "55Mn", "quadrupole_coupling_size_MHz": 12.1, "highest_NQR_line_MHz": 3.57}, "Cr": {"Vzz_1e21_V_per_m2": 1.14, "asymmetry": 0.45, "isotope": "53Cr", "quadrupole_coupling_size_MHz": 4.13, "highest_NQR_line_MHz": 2.13}, "S1": {"Vzz_1e21_V_per_m2": -3.13, "asymmetry": 1.0, "isotope": "33S", "quadrupole_coupling_size_MHz": 5.26, "highest_NQR_line_MHz": 3.03}, "S2": {"Vzz_1e21_V_per_m2": 1.42, "asymmetry": 0.64, "isotope": "33S", "quadrupole_coupling_size_MHz": 2.38, "highest_NQR_line_MHz": 1.27}}}, "structure": {"cell": {"a": 9.916, "b": 10.181, "c": 7.207, "beta": 132.79}, "sites": [["Mg", "4e", 0, 0.378, 0.25], ["Mn", "4c", 0.25, 0.25, 0], ["Cr", "4a", 0, 0, 0], ["S", "8f", 0.0087, 0.2366, 0.99], ["S", "8f", 0.224, 0.0123, 0.9604]], "relaxed_in": "r²SCAN", "starting_structure": "a calculated one from the Materials Project"}, "ground_state": {"method": "r²SCAN", "program": "dft", "energy_above_hull_meV_per_atom": 46, "magnetic_order": "antiferromagnetic"}, "notes_on_the_results": {"notes": ["By Löwdin's projections, Mn's d orbitals hold 5.32 electrons, and dxy + dx²−y² − (dxz + dyz)/2 − dz² is −0.18, with z along the axis of Vzz. These counts move charge from anions to cations, so they compare only between sites with like neighbours, and to about 0.03 electron. A positive imbalance makes Vzz more positive, but uneven p orbitals, which aren't counted, often outweigh it.", "Where the asymmetry is near 1, Vzz's sign and axis say little.", "The remaining notes are on the crystal's structure and ground state.", "The crystal's relaxation began in space group Imma with 14 atoms in the primitive cell, and didn't keep that symmetry.", "Against the structure on which the magnetic orders were first compared, the lowest one's relaxation strains the crystal by up to 4.0% and shifts atoms by up to 0.11 Å.", "Calculated moments can open a gap as narrow as this crystal's in one that is really a metal, as r²SCAN's do in TaSe₂, though a real gap may also be wider."]}, "run_times": {"this_property": ["r²SCAN single point with electric field gradients (14 atoms, 144 k-points, spin-polarised): 35 s on 16 vCPUs (AMD EPYC).", "r²SCAN single point (14 atoms, 144 k-points, spin-polarised): 46 s on 16 vCPUs (AMD EPYC).", "Together these used 22 vCPU-minutes."]}}